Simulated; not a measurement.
{"formula": "C6H15NO8", "space_group": "P2_1", "property": "effective masses", "method": {"name": "r²SCAN+rVV10 without spin–orbit coupling or phonons, as the bare bands' conductivity masses, averaged over each edge's carriers at 300 K", "program": "The DFT code and BoltzTraP2 26.3.1"}, "notes": ["A carrier's mass is the harmonic mean over directions.", "The distance to the next band is the least at one k-point, among the states within 0.1 eV of the edge.", "Values are capped at 50 mₑ. A heavier mass is only rough, and the interpolation's noise can make it far too light.", "Coordinates of k are in the reciprocal axes of the conventional cell.", "The remaining notes are on the crystal's structure and ground state.", "The gap in r²SCAN+rVV10 is typically 20 to 30% too narrow, by our tests."], "caution": "Some of these results are doubtful; see the notes after them.", "values": {"electron_mass_mₑ": 7.8, "electron_masses_by_direction_mₑ": {"along b": 3.0, "at 10° from the normal to the bc plane": 25, "at 10° from c": "over 50"}, "electron_density_of_states_mass_mₑ": 8.9, "effective_density_of_conduction_states_at_300_K_per_cm3": 6.6e+20, "conduction_bottom_at": "zone-boundary point k = (0, 0, 0.5)", "distance_to_the_next_conduction_band_eV": 0.03, "hole_mass_mₑ": 12, "hole_masses_by_direction_mₑ": {"along b": 5.1, "at 4° from c": 32, "at 4° from the normal to the bc plane": 46}, "hole_density_of_states_mass_mₑ": 17, "effective_density_of_valence_states_at_300_K_per_cm3": 1.7e+21, "valence_top_at": "near k = (0, 0.4, 0.5)", "distance_to_the_next_valence_band_eV": 0.0}, "structure": {"cell": {"a": 7.382, "b": 7.473, "c": 8.617, "beta": 92.51}, "sites": [["C", "2a", 0.1552, 0, 0.3379], ["C", "2a", 0.2048, 0.1892, 0.2868], ["C", "2a", 0.2917, 0.71, 0.4223], ["C", "2a", 0.2959, 0.6433, 0.9377], ["C", "2a", 0.334, 0.9024, 0.3793], ["C", "2a", 0.3259, 0.8352, 0.8891], ["H", "2a", 0.0552, 0.3545, 0.7391], ["H", "2a", 0.0133, 0.6359, 0.9548], ["H", "2a", 0.0755, 0.0111, 0.4417], ["H", "2a", 0.1252, 0.7165, 0.1127], ["H", "2a", 0.1277, 0.4953, 0.0768], ["H", "2a", 0.1889, 0.8223, 0.6884], ["H", "2a", 0.2457, 0.2467, 0.582], ["H", "2a", 0.2243, 0.116, 0.7263], ["H", "2a", 0.2849, 0.5557, 0.837], ["H", "2a", 0.3145, 0.4579, 0.3576], ["H", "2a", 0.3257, 0.9233, 0.9901], ["H", "2a", 0.3964, 0.9658, 0.4838], ["H", "2a", 0.4107, 0.6004, 0.0122], ["H", "2a", 0.4601, 0.8414, 0.8395], ["H", "2a", 0.4488, 0.3438, 0.7339], ["O", "2a", 0.0552, 0.9098, 0.2187], ["O", "2a", 0.1746, 0.2408, 0.1516], ["O", "2a", 0.189, 0.9002, 0.7809], ["O", "2a", 0.2081, 0.6739, 0.539], ["O", "2a", 0.2355, 0.2433, 0.6962], ["O", "2a", 0.2807, 0.283, 0.3958], ["O", "2a", 0.3485, 0.5922, 0.3251], ["O", "2a", 0.442, 0.9179, 0.2506], ["N", "2a", 0.1291, 0.6203, 0.0266]], "relaxed_in": "r²SCAN+rVV10", "starting_structure": "a measured one from the Crystallography Open Database"}, "ground_state": {"method": "r²SCAN+rVV10", "program": "dft", "energy_above_hull_meV_per_atom": 132, "magnetic_order": "none"}, "notes_on_the_results": {"notes": ["Electrons, whose edge lies at the zone-boundary point k = (0, 0, 0.5): 2.97 mₑ along b, 25.4 at 10° from the normal to the bc plane and 120 at 10° from c, with a harmonic mean of 7.80. Their density-of-states mass, with all bands and valleys, is 8.88 mₑ. At the edge's own wavevector, the next band lies 0.13 eV higher. Among the states within 0.1 eV of the edge, that vertical distance falls to about 0.03 eV.", "The remaining notes are on the crystal's structure and ground state.", "Its volume ends 5% smaller than in the measured structure from which it began. The calculation leaves out thermal and zero-point expansion."], "on_the_method": {"known_error": "We have no test on bands as narrow as its electrons' and holes', whose masses depend strongly on the functional, and whose real carriers often hop as small polarons."}}, "run_times": {"this_property": ["r²SCAN+rVV10 single point with band energies, 6 runs (60 atoms, 3×3×3 k-mesh): from 10 s (bands at 2 k-points) to 85 s (bands at 320 k-points) on 16 vCPUs (AMD EPYC), summing to 5.5 min.", "BoltzTraP2, band interpolation and Boltzmann transport (60 atoms, 7 bands, 417 irreducible k-points): 5 s on 4 vCPUs (AMD EPYC).", "Together these used 88 vCPU-minutes."]}}